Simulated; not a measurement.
{"film": "amorphous In–Ga–Zn oxide (In:Ga:Zn = 4:2:3)", "defect": "one added F", "series": "Added F atoms in amorphous In–Ga–Zn oxide (In:Ga:Zn = 4:2:3), from site to site", "method": "Plane-wave PAW DFT in our DFT code, at the one k-point (¼, ¼, ¼) and at the film's own fixed lattice. r²SCAN found the structures, with the middle of a smooth cutoff at 330 eV in the searches and then at 540 eV. HSE06, DD-PBE0 and HISS are single points at those structures, at 510 eV. DD-PBE0 has 1/ε∞ = 0.267 of exact exchange, by the film's calculated ε∞, and HISS is a double range-separated hybrid. An even number of electrons was relaxed without spin, and then tested for a lower magnetic state in r²SCAN, but not in the hybrids. \"HSE06, relaxed\" is no single point, but has each structure converged again in HSE06. At each charge DFT relaxed starting structures about the site. Where a first round of those gave a form of the wanted sort, with an even number of electrons, a learned potential proposed more. The lowest form of that sort was taken, which needn't be the lowest in the cell. Where hops were searched, it then settled, step by step, into any lower minimum that it reaches with its charge kept, either over less than 0.2 eV or, if that minimum is no hop away, by a way no higher than its lowest hop. The film wasn't annealed about it. Only the ion F⁻ was searched, between the film's atoms or in the place of an O that it pushes out. The first starts lay within about 3.5 Å of the chosen O, and were followed wherever they relaxed to. A formation energy has the Fermi level at the same method's conduction edge, counts F from ½F₂ at rest, and has Kumagai and Oba's correction for a charge's images. The edges are from a 2×2×2 mesh through Γ. Electrons that spread over more than a quarter of the atoms are the band's, and give no value. Atoms' charges and spins, lengths and harmonic wavenumbers are r²SCAN's, the last with all but the defect's own atoms held. A free energy adds the ideal gases, those atoms' modes and an O₂'s spin states, less the chosen O's three modes for each O of the film that those atoms include or replace, and no other change in the film's vibrations or edges. To see whether the glass itself had relaxed, each of r²SCAN's forms was undone and relaxed, which can miss a gain. A form one hop away wasn't, and may include one. It's the end of a hop that was recorded, and others may end lower. In, Ga and Zn count as bonded to O, F or N within 2.65, 2.35 and 2.5 Å, and to Cl within 0.35 more. Two anions are bonded within 2.1 Å, or 2.3 with Cl. A metal's count of O leaves out an added O₂. Its bond to O is broken or made if it passes that length by 0.15 Å on both sides. Coordinates are in Å from the middle of the defect's anions, or from the O that has most of a lone hole, as are a form's distances to the chosen site and to other forms. The film's change leaves out any atom that is added or taken out, with its bonds.", "film's_making": "The film is modelled by 6 cubic, periodic and stoichiometric cells of 168 atoms, with no surface and no hydrogen of their own. A learned potential cooled each from a melt, at 10 K/ps from 1,900 to 700 K, at no pressure. 2 more of this film's cells were dropped for beginning to crystallise. r²SCAN relaxed the cells to zero pressure, though a cube keeps a shear stress of about 1 GPa, and aged them: it put a vacancy (neutral, and +2) or a proton at each O, or a hydride beside each metal atom, relaxed, undid that and relaxed again, and kept any form that was over 0.04 eV lower with no O–O or metal–metal bond. A wider search can still find lower ones. A sputtered or ALD film isn't made so, and its structure may differ.", "known_errors": "At 30 sites of ten such defects in three compositions, r²SCAN's search was repeated with up to twice the starts and other random shakes. Of their 55 forms, 51 kept their energy within 0.05 eV. The other four differed by 0.3 to 0.5 eV (20 to 35% of r²SCAN's mean gap), two each way, so a search can miss a lower form. In cells four times as large, relaxed again in r²SCAN at the lower cutoff and with no new search, 55 formation energies moved by 0.13 eV, and 39 levels by 0.12 (root mean squares; both about 9% of that gap). Those of charged added O, of two holes and of two trapped electrons moved by up to 0.5. At the same structures, 16 r²SCAN levels differed in VASP by 0.04 eV, and 47 formation energies by 0.08 (root mean squares; 3 and 6% of that gap).", "lab_check": "No energy or level of this defect in an amorphous film was compared with a measurement, so those and their trends with composition are unchecked. In crystals, the enthalpies of making ZnF₂ and GaF₃ from their metals' oxides and F₂, with O₂ given off, were compared with measured ones, at 298 K and with r²SCAN's harmonic modes. HSE06's were 2.5% off (0.05 eV for each F; a root mean square), within our bar of 0.2 eV, r²SCAN's and DD-PBE0's 3%, and HISS's 6%. HSE06's gap of amorphous InGaZnO₄ is 21% under measured ones, and DD-PBE0's and HISS's are 8 to 9% over.", "cell": {"atoms": "In32 Ga16 Zn24 O96", "side_Å": 13.0, "film's_density_g/cm³": 6.04}, "site": "cell 3, site 76, an O that was chosen at random, apart from its cell's others", "cell's_gap_eV": {"r²SCAN": 1.14, "HSE06": 2.24, "DD-PBE0": 3.1, "HISS": 3.12, "HSE06, relaxed": 2.34}, "calculated_static_permittivity_in_the_correction": 13.1, "charges": [{"charge": "−1", "starting_structures": "54", "it_is": "a fluoride ion", "its_anions": [{"atom": "F", "its_metals_(and_how_many_O_each_has)": "Zn at 2.05 Å (3 O), In at 2.19 Å (5 O), In at 2.31 Å (5 O)", "Bader_charge_e": -0.8}], "from_the_chosen_site_Å": 8.27, "film's_change": {"furthest_move": "Zn by 1.01 Å", "move_over_0.5_Å": "3 Zn and 1 O", "bonds_broken": "3 Zn–O", "bonds_made": "1 In–O and 3 Zn–O"}, "atoms_within_3.5_Å_xyz": "F 0.00 0.00 0.00; Zn 0.02 -1.39 1.51; In 1.69 1.35 -0.34; In -1.75 1.32 -0.71; O 2.00 -0.25 -1.81; O 0.02 2.29 -1.45; O -2.74 -0.34 -0.07; O -0.22 0.05 2.76; In 0.20 -0.38 -2.95; O -0.60 -2.96 0.62; O 3.02 0.34 0.99; O -1.75 0.46 -2.66; O -0.92 -2.03 -2.33; O -1.44 2.75 0.90; O 1.48 2.46 1.50; Zn -2.57 -1.26 -1.77; In -0.47 2.10 2.67", "its_own_atoms'_wavenumbers_cm⁻¹": [383, 291, 193], "of_which_the_images'_correction_in_r²SCAN_eV": 0.09, "to_add_for_a_free_energy_eV": {"against": "1 bar of F₂", "100 °C": 0.33}}], "notes": ["At charge −1, this is the form into which it settled while its hops were searched, 0.10 eV under the first search's lowest in r²SCAN.", "At charge −1, the film doesn't go back once the defect is undone, but in r²SCAN stays 0.06 eV over where it began."], "note_on_the_runs": "A run of rough relaxations has up to four, with the time of all and the steps of the longest.", "run_times": ["rough r²SCAN relaxations of a search, in our DFT code, 17 runs (168 to 169 atoms): 89 to 1,262 s each on 4 vCPUs (AMD EPYC, Intel Xeon).", "relaxations with a learned potential, and not DFT (169 atoms): 7 s on one shared H100.", "r²SCAN relaxation and single point, in our DFT code, 5 runs (168 to 169 atoms): 174 to 615 s each on 8 vCPUs (AMD EPYC, Intel Xeon).", "single points in HSE06, DD-PBE0, HISS, with the search for lower states, in our DFT code, 2 runs (169 atoms): 42 to 55 s each on one H100.", "HSE06 relaxation and single point, in our DFT code, 2 runs (169 atoms): 26 to 34 s each on one H100.", "r²SCAN force constants by finite differences, in our DFT code, 3 runs (168 to 169 atoms): 276 to 747 s each on 8 vCPUs (Intel Xeon).", "the molecule F₂ in each method, with its modes, in our DFT code (2 atoms): 270 s on 8 vCPUs (AMD EPYC).", "rough r²SCAN relaxations of a search, in our DFT code (168 atoms): 65 s on 8 vCPUs (AMD EPYC).", "single points in HSE06, DD-PBE0, HISS, with the search for lower states, in our DFT code (168 atoms): 39 s on one H200.", "HSE06 relaxation and single point, in our DFT code (168 atoms): 22 s on one H200.", "single points in r²SCAN, HSE06, DD-PBE0, HISS, with the search for lower states, in our DFT code (168 atoms): 120 s on one H200.", "single points in HSE06, with the search for lower states, in our DFT code (168 atoms): 36 s on one H200."]}